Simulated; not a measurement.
{"formula": "PrLuSe3", "space_group": "Cmcm", "property": "relaxed structure and ground state", "method": {"name": "LAK", "program": "VASP 6.6.1", "in_general": "The crystal is relaxed with density functional theory in VASP, a plane-wave PAW code, using LAK, a meta-GGA functional, with spin. DFT starts from a learned potential's guess (PET-MAD or PET-OMat) where that lies near the starting structure, and from the starting structure too where the guess goes far. A few collinear magnetic orders are tried wherever a moment survives, and the relaxation keeps the starting symmetry unless such an order lowers it. All this is at 0 K, for perfectly ordered crystals, without zero-point energy, spin–orbit coupling, a Hubbard U or long-range dispersion forces. VASP gives the energies, forces and stresses, and our own optimiser moves the atoms and the cell, with the stress corrected for the finite cutoff.", "caveats": ["Holding 4f in the core can leave false steps in formation energy against La and Lu, which keep it in the valence. We haven't measured them in LAK. A frozen 4f shell overstates the lanthanides' contraction. In our r²SCAN tests against measured cells, insulators' volumes were typically 2% too large with Pr or Nd and 1 to 2% too small with Dy to Tm, against 0.5% too large with Y, La or Lu.", "Our PAW files hold the 4f electrons of Pr in the core, as those of a trivalent ion, so its 4f moments and levels are left out unless a method treats that shell by name."]}, "notes": ["Pr is calculated as trivalent, with its 4f electrons held in the core, so their moment and levels are left out.", "Holding 4f in the core can leave false steps in formation energy against La and Lu, which keep it in the valence. We haven't measured them in LAK. A frozen 4f shell overstates the lanthanides' contraction. In our r²SCAN tests against measured cells, insulators' volumes were typically 2% too large with Pr or Nd and 1 to 2% too small with Dy to Tm, against 0.5% too large with Y, La or Lu."], "structure": {"cell": {"a": 4.085, "b": 13.321, "c": 10.076}, "sites": [["Pr", "4c", 0, 0.2524, 0.25], ["Lu", "4a", 0, 0, 0], ["Se", "4c", 0, 0.9142, 0.25], ["Se", "8f", 0, 0.3588, 0.5613]], "relaxed_in": "LAK", "starting_structure": "a measured one from the Crystallography Open Database", "before_relaxation": {"space_group": "Cmcm", "cell": {"a": 4.005, "b": 12.996, "c": 9.865}, "sites": [["Pr", "4c", 0, 0.2518, 0.25], ["Lu", "4a", 0, 0, 0], ["Se", "4c", 0, 0.9135, 0.25], ["Se", "8f", 0, 0.3562, 0.5623]]}}, "values": {"volume_Å3_per_atom": 27.41, "density_g_per_cm3": 6.7, "formation_energy_eV_per_atom": -2.065, "band_gap_eV": 1.05, "least_direct_gap_eV": 1.49, "magnetic_order_without_4f_moments": "none"}, "measured": ["Measured at 193 K: a = 4.005 Å, b = 12.996 Å and c = 9.865 Å (Jin et al., Inorganic Chemistry, 2007; COD 4338939). The relaxed volume is 6.8% larger. In the measured cell, the relaxed fractional coordinates put every atom within 0.04 Å of its measured place."], "notes_on_the_results": {"notes": ["Relaxed PrLuSe₃: space group Cmcm, 10 atoms in the primitive cell, 27.41 Å³ per atom, 6.70 g/cm³", "Neighbours: Pr has 8 Se (2 at 2.97, 4 at 3.16 and 2 at 3.44 Å). Lu has 6 Se (2 at 2.77 and 4 at 2.84 Å) [LuSe₆ octahedron, angles 86 to 94°]. Se1 has 2 Lu at 2.77 Å and 2 Pr at 2.97 Å. Se2 has 2 Lu at 2.84 Å (92° apart) and 3 Pr (2 at 3.16 and 1 at 3.44 Å).", "Formation energy: −2.065 eV per atom, from double hcp Pr (space group P6_3/mmc, with weak antiferromagnetic 5d moments in LAK), hcp Lu (space group P6_3/mmc, ferromagnetic in LAK, unlike the real metal) and trigonal Se (space group P3_121).", "Magnetism: no moments survive from a start with parallel spins. Pr's 4f moment is left out, since its 4f electrons are held in the core.", "Band gap (LAK): 1.05 eV, indirect, from Γ to the zone-boundary point k = (0, 1, 0). The least direct gap is 1.49 eV, at a point near k = (0, 0.67, 0). Here k is in the reciprocal axes of the conventional cell."]}, "run_times": {"this_calculation": ["VASP, LAK single point, 2 runs (10 atoms): 3.7 min (24 k-points, spin-polarised, light settings) and 4.7 min (96 k-points) on 4 vCPUs (Intel Xeon).", "The learned potential PET-OMat, finite-difference Hessian to precondition DFT's relaxation (10 atoms): 7 s on 4 vCPUs (AMD EPYC).", "VASP, LAK relaxation (10 atoms, 48 k-points, 4 steps): 5.4 min on 16 vCPUs (Intel Xeon).", "VASP, LAK single point with band energies (10 atoms, 48 k-points, bands at 74 k-points): 5.8 min on 16 vCPUs (AMD EPYC).", "Together these used 3.6 vCPU-hours."]}}